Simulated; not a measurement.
{"formula": "ScZr3Sn2C2", "space_group": "P3m1", "property": "optical response and colour of a metal", "method": {"name": "r²SCAN", "program": "dft", "known_error": "In our tests on 21 metals, its reflectance near 633 nm missed the measured one by 4 percentage points in the median, but by 19 to 28 in copper, TiN and AuAl₂, and in an earlier test by 38 in VN."}, "notes": ["The spectrum is that of independent particles, without local fields or spin–orbit coupling. The free electrons' damping isn't calculated, but taken as 0.1 eV. The transitions between bands are smeared by 0.1 eV, and their lifetimes, which would smooth peaks and dips, are left out.", "A reflectance is a flat surface's at normal incidence, and the colour is that of its mirror reflection in daylight. They and ε are means over polarisations. The film is free-standing and has that mean ε, and the sunlight is AM1.5G. The sphere is far smaller than the wavelength, and a value for a range is a mean over photon energy.", "The lowest plasmon is taken as the first energy at which ε₁ rises through zero with an ε₂ under 2, or under 5 if that zero is sharp. The strongest peak of energy loss can lie far higher. Over 8 eV ε₁ often grazes zero, so the plasmon can be many eV wide, and another zero could have counted. Its energy hasn't been tested against measurement."], "values": {"unscreened_plasma_energy_of_free_electrons_eV": 4.14, "least_unscreened_plasma_energy_over_polarisations_eV": 2.57, "polarisation_of_plasmon_and_onset": "across c", "lowest_plasmon_eV": 15.97, "interband_onset_eV": null, "reflectance_percent": {"450 nm": 49, "550 nm": 52, "633 nm": 50, "650 nm": 50}, "permittivity_at_633_nm": {"ε1": 3.9, "ε2": 18}, "interband_ε2": {"0.5 eV": 39, "0.75 eV": 33, "1 eV": 27, "1.25 eV": 20, "1.5 eV": 18, "2 eV": 18, "3 eV": 12, "5 eV": 10}, "colour_CIELAB": {"L*": 77, "a*": -2, "b*": 2, "C*": 3}, "sunlight_absorbed_by_an_opaque_piece_percent": 47, "daylight_through_a_10_nm_film_percent": 25, "width_of_hyperbolic_range_eV": 0.0, "absorption_of_a_small_sphere_in_water_um2_per_um3": {"400 to 700 nm": 15, "700 to 1350 nm": 6.1}, "mean_interband_ε2_from_800_to_2500_nm": 27}, "structure": {"cell": {"a": 3.377, "c": 14.667}, "sites": [["Sc", "1a", 0, 0, 0], ["Zr", "1a", 0, 0, 0.3337], ["Zr", "1b", "1/3", "2/3", 0.5029], ["Zr", "1b", "1/3", "2/3", 0.833], ["Sn", "1a", 0, 0, 0.6684], ["Sn", "1b", "1/3", "2/3", 0.1674], ["C", "1c", "2/3", "1/3", 0.418], ["C", "1c", "2/3", "1/3", 0.9161]], "relaxed_in": "r²SCAN", "starting_structure": "a calculated one from the Open Quantum Materials Database"}, "ground_state": {"method": "r²SCAN", "program": "dft", "energy_above_hull_meV_per_atom": 24, "magnetic_order": "none"}, "notes_on_the_results": {"notes": ["The free electrons' plasma energy is 4.14 eV (4.7 across c and 2.6 along c). The plasmon is given for light polarised across c, where the crystal conducts best. That polarisation's ε₁ first rises through zero at 1.66 eV, but with an ε₂ of 21 that is too damped to count as a plasmon. The lowest zero that is sharp, or has little loss, is the plasmon at 15.97 eV.", "For light polarised across c, the ε₂ of the transitions between bands is already over 1 at 0.3 eV, the lowest energy that is looked at, so no onset is given. A clear window, in which it stays under 1 just above the plasmon, is looked for only where the plasmon lies under 5 eV.", "At 633 nm, by axis, ε is −0.24 + 21i across c and 12 + 12i along c. Depending on the polarisation, it reflects 55% across c and 41% along c, a contrast of 14 points.", "The absorption of a small sphere of it in water has no strong, clear peak between 0.5 and 5 eV, but rises to 52 μm² per μm³ by 5 eV. The sphere's plasmon needs ε₁ near −3.5 and a small ε₂.", "From 1.93 eV to 3.21 eV, ε₁ is negative for one polarisation and positive for another, and that is the widest of several such stretches. But to count as hyperbolic it has to be larger in size than ε₂ in both, and no such range is 0.05 eV wide. Within that stretch it comes nearest at 2.72 eV, where ε is −2.7 + 14i across c and 3.4 + 16i along c."]}, "run_times": {"this_property": ["r²SCAN single point with independent-particle optics (8 atoms, 441 k-points, 106 bands, k·p interpolation between the k-points): 61 s on 4 vCPUs (AMD EPYC)."]}}